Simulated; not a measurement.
{"formula": "Ca4Sb2Te", "space_group": "I-42d", "property": "relaxed structure and formation energy", "method": {"name": "r²SCAN+rVV10", "program": "dft", "known_error": "On compounds with a large volume per atom in our tests, it missed measured formation enthalpies by 0.06 eV per atom and volumes by 1.7% on average. Its competing phases and elements may have used one too. Put on one zero, their energies agreed within 0.13 meV per atom in nine of ten, but about one magnetic run in fifty ended in another state."}, "notes": ["A learned potential took the relaxation's first steps, and DFT finished it. No distortion of lower symmetry was looked for, except any that an order of spins or orbitals brings, so the crystal may be unstable against one.", "The values with spin–orbit coupling rest on a further run, with no atom moved. All the others leave it out.", "The hull is built from a list of measured and predicted phases of these elements, in the same method. Most of those were relaxed by a learned potential and then loosely by DFT, which in a few left the potential's cell as it was.", "The formation energy is relative to fcc Ca, rhombohedral Sb and trigonal Te.", "Our list of phases has no other structure of this formula, so none was compared.", "The gap in r²SCAN+rVV10 is typically 20 to 30% too narrow, by our tests.", "With spin–orbit coupling a gap in r²SCAN+rVV10 is usually too narrow, so it needn't be nearer the real one than the gap without."], "structure": {"cell": {"a": 9.439, "c": 9.434}, "sites": [["Ca", "16e", 0.0753, 0.1745, 0.3075], ["Sb", "8d", 0.3686, 0.25, 0.125], ["Te", "4a", 0, 0, 0]], "relaxed_in": "r²SCAN+rVV10", "before_relaxation": {"source": "a calculated one from the Alexandria database", "space_group": "I-42d", "cell": {"a": 9.514, "c": 9.516}, "sites": [["Ca", "16e", 0.0748, 0.1751, 0.308], ["Sb", "8d", 0.3685, 0.25, 0.125], ["Te", "4a", 0, 0, 0]]}}, "values": {"formation_energy_eV_per_atom": -1.441, "energy_above_hull_meV_per_atom": 0, "cohesive_energy_eV_per_atom": 3.86, "band_gap_eV": 1.57, "gap_is_direct": false, "least_direct_gap_eV": 1.71, "density_g_per_cm3": 4.2, "volume_Å3_per_atom": 30.02, "magnetic_order": "none", "formation_energy_with_spin_orbit_eV_per_atom": -1.439, "band_gap_with_spin_orbit_eV": 1.38, "least_direct_gap_with_spin_orbit_eV": 1.53, "dimensions_of_bonding": 3, "is_polar": false, "nearest_neighbours_Å": {"Ca–Sb": 3.12, "Ca–Te": 3.2}, "neighbours": {"Ca": "4 Sb at 3.12 to 3.39 Å, 2 Te at 3.20 and 3.41 Å and 3 Ca (1 at 3.54, 1 at 3.59 and 1 at 3.73 Å)", "Sb": "8 Ca at 3.12 to 3.39 Å", "Te": "8 Ca (4 at 3.20 and 4 at 3.41 Å)"}, "lowest_mixture_of_other_formulas": [{"formula": "Ca16Sb11", "space_group": "P-42_1m", "share_of_atoms": 0.551, "formation_energy_eV_per_atom": -1.224, "structure_is_from": "Alexandria"}, {"formula": "CaTe", "space_group": "Fm-3m", "share_of_atoms": 0.286, "formation_energy_eV_per_atom": -1.927, "structure_is_from": "the Materials Project"}, {"formula": "Ca5Sb3", "space_group": "Pnma", "share_of_atoms": 0.163, "formation_energy_eV_per_atom": -1.196, "structure_is_from": "the Materials Project"}], "energy_above_that_mixture_meV_per_atom": -21}, "notes_on_the_results": {"notes": ["The relaxed crystal is itself among the listed phases, one from Alexandria.", "No moments survive from a start with parallel spins.", "The band gap is indirect, from Γ to a point near k = (0.73, 0.27, 0.2). The least direct gap lies at Γ. Here k is in the reciprocal axes of the conventional cell."]}, "run_times": {"relaxation_and_ground_state": ["The learned potential PET-MAD, first guess at the structure, which DFT may not use (14 atoms): 12 s on 4 vCPUs (Intel Xeon).", "r²SCAN+rVV10 single point, 3 runs (14 atoms): from 14 s (3×3×3 k-mesh, spin-polarised) to 30 s (5×5×5 k-mesh) on 4 vCPUs, summing to 58 s.", "r²SCAN+rVV10 relaxation (14 atoms, 3×3×3 k-mesh, 5 steps): 11 s on 4 vCPUs (AMD EPYC 9R05).", "r²SCAN+rVV10 single point with band energies (14 atoms, 3×3×3 k-mesh, bands at 42 k-points): 40 s on 4 vCPUs (AMD EPYC).", "r²SCAN+rVV10 single point with band energies (14 atoms, 3×3×3 k-mesh, bands at 16 k-points): 9 s on 16 vCPUs (AMD EPYC).", "r²SCAN+rVV10+SOC single point with band energies, 2 runs (14 atoms, 3×3×3 k-mesh): 3 s (bands at 10 k-points) and 4 s (with a search for the band edges over many further k-points) on one H100 GPU.", "Together these used 10 vCPU-minutes and 7 s of an H100."]}}